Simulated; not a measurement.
{"formula": "Bi4F15", "space_group": "R-3c", "property": "relaxed structure and formation energy", "method": {"name": "r²SCAN", "program": "dft", "known_error": "On oxides and halides in our tests, it missed measured formation enthalpies by 0.07 eV per atom and volumes by 1% on average. Its competing phases and elements may have used any of our builds. Put on one zero, their energies agreed within 0.13 meV per atom in nine of ten, but about one magnetic run in fifty ended in another state."}, "notes": ["A learned potential took the relaxation's first steps, and DFT finished it. No distortion of lower symmetry was looked for, except any that an order of spins or orbitals brings, so the crystal may be unstable against one.", "The values with spin–orbit coupling rest on a further run, with no atom moved and the spins started along c. All the others leave it out. In our tests on four compounds of Pb, formation energies lay 0.12 eV per atom below measured enthalpies on average without the coupling, and 0.03 below with it.", "The hull is built from a list of measured and predicted phases of these elements, in the same method. Most of those were relaxed by a learned potential and then loosely by DFT, which in a few left the potential's cell as it was.", "Without spin–orbit coupling, which lowers free atoms of Tl, Pb, Bi and Po, the cohesive energy is too high.", "The states at the Fermi level are averaged over about 0.1 eV.", "A label such as Bi1 counts that element's sites, in the structure's order.", "The formation energy is relative to rhombohedral Bi and F₂ molecules.", "Our list of phases has no other structure of this formula, so none was compared.", "Without a U, r²SCAN can turn an insulating oxide or halide with moments into a metal.", "r²SCAN can give a metal moments that are too large, or that the real one lacks, and can choose the wrong order."], "caution": "Some of these results are doubtful; see the notes after them.", "structure": {"cell": {"a": 13.17, "c": 11.868}, "sites": [["Bi", "6a", 0, 0, 0.25], ["Bi", "18e", 0.4223, 0, 0.25], ["F", "18e", 0.7249, 0, 0.25], ["F", "36f", 0.0575, 0.4766, 0.633], ["F", "36f", 0.0611, 0.1414, 0.1494]], "relaxed_in": "r²SCAN", "before_relaxation": {"source": "a guess, made by putting other elements into another crystal's structure, and relaxing or resizing it with learned potentials", "space_group": "R-3c", "cell": {"a": 13.167, "c": 11.891}, "sites": [["Bi", "6a", 0, 0, 0.25], ["Bi", "18e", 0.4228, 0, 0.25], ["F", "18e", 0.7238, 0, 0.25], ["F", "36f", 0.0587, 0.4778, 0.6312], ["F", "36f", 0.0601, 0.1416, 0.1491]]}}, "values": {"formation_energy_eV_per_atom": -2.291, "energy_above_hull_meV_per_atom": 3, "cohesive_energy_eV_per_atom": 3.47, "band_gap_eV": 0.0, "states_at_fermi_level_per_eV_per_atom": 0.24, "unenhanced_sommerfeld_coefficient_mJ_per_K2_per_mol_of_atoms": 0.58, "density_g_per_cm3": 6.26, "volume_Å3_per_atom": 15.64, "magnetic_order": "ferromagnetic", "kind_of_order_is_decided_in_this_method": false, "net_moment_μB_per_formula_unit": 0.61, "formation_energy_with_spin_orbit_eV_per_atom": -2.166, "band_gap_with_spin_orbit_eV": 0.0, "states_at_fermi_level_with_spin_orbit_per_eV_per_atom": 0.25, "dimensions_of_bonding": 3, "is_polar": false, "nearest_neighbours_Å": {"Bi–F": 2.01}, "neighbours": {"Bi1": "6 F at 2.01 Å [BiF₆ octahedron, angles 87 to 97°]", "Bi2": "8 F (6 at 2.20 to 2.30 and 2 at 2.59 Å)", "F1": "2 Bi at 2.23 Å (171° apart)", "F2": "2 Bi at 2.20 and 2.30 Å (156° apart)", "F3": "2 Bi at 2.01 and 2.59 Å (146° apart)"}, "lowest_mixture_of_other_formulas": [{"formula": "BiF3", "space_group": "Pnma", "share_of_atoms": 0.526, "formation_energy_eV_per_atom": -2.612, "structure_is_from": "the Materials Project"}, {"formula": "BiF5", "space_group": "I4/m", "share_of_atoms": 0.474, "formation_energy_eV_per_atom": -1.941, "structure_is_from": "the Materials Project"}], "energy_above_that_mixture_meV_per_atom": 3}, "notes_on_the_results": {"notes": ["Through its 6 F, Bi1 shares corners with 6 Bi (Bi–F–Bi 146°). Through its 8 F, Bi2 shares corners with 8 Bi.", "The relaxed crystal is itself among the listed phases, one built by analogy with a form of Tb₄F₁₅.", "The magnetic order is undecided, since the lowest states are too close to rank with confidence.", "Its Fermi level lies about 0.3 eV below a gap of about 1.0 eV, with 2 holes between them for every 38 atoms.", "By the formula's charges, its Bi has a partly filled s shell, so in the real crystal those ions may split into two valences, and have no moments. In our tests the lowest forms of BaBiO₃, SrBiO₃ and BiO₂ had two Bi sites and no moments."]}, "run_times": {"relaxation_and_ground_state": ["The learned potential PET-MAD, first guess at the structure, which DFT may not use (38 atoms): 14 s on 4 vCPUs (AMD EPYC).", "r²SCAN single point, 10 runs: from 8 s (38 atoms, 54 k-points, light settings) to 52 s (76 atoms, 32 k-points, spin-polarised, light settings) on 16 vCPUs (AMD EPYC), summing to 4.0 min.", "r²SCAN relaxation, 3 runs (38 atoms): from 33 s (160 k-points, 3 steps) to 53 s (80 k-points, spin-polarised, 7 steps) on 16 vCPUs (AMD EPYC), summing to 2.0 min.", "r²SCAN single point with band energies, 3 runs (38 atoms, 160 k-points, spin-polarised): from 38 s (bands at 22 k-points) to 84 s (bands at 64 k-points) on 16 vCPUs (AMD EPYC), summing to 3.0 min.", "r²SCAN single point with density of states (38 atoms, 54 k-points, 432-point k-mesh for the density of states, spin-polarised): 71 s on 16 vCPUs (AMD EPYC).", "r²SCAN+SOC single point with density of states (38 atoms, 54 k-points, 432-point k-mesh for the density of states): 2.3 min on 16 vCPUs (AMD EPYC).", "Together these used 3.4 vCPU-hours."]}}